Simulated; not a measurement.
{"series": "Ions by the loss of NMe2 from Sn(NMe2)X3, in the gas", "what_changes": "the ligand X", "about": "These values are gathered from the members' own records, and the series may have further members that aren't given here. A pair of members is compared in the methods that have both. The methods disagree on it if two put it in opposite orders, each by more than any stated margin, and it's otherwise too close to tell if one is within that margin. Signs are counted likewise. A percentage is null where the mean size is within the margin. Agreement between methods doesn't show that they're right.", "quantities": [{"quantity": "the threshold at 0 K of dissociative attachment, with the electron on what is lost, in eV", "methods_and_checks": ["A threshold is the least energy that an electron has to bring for the parts at rest, with no barrier or resonance calculated, and a negative one means that the step gives out energy. Single points in PySCF, in a triple-zeta basis with diffuse functions (quadruple zeta for CCSD(T)), on ωB97X-D3(BJ) structures, with a shared spin–orbit shift and, unless the value is vertical, zero-point energy. A member may never have been made. Each ion has the lowest form that any start reached. Other isomers weren't searched for, and may lie lower. Thresholds of attachment aren't checked against measurements."], "members": [{"member": "e⁻ + SnH3(NMe2) → SnH3 + NMe2⁻ (X = H)", "ωB97M-V": 2.05, "PBE0-D3(BJ)": 2.0, "r²SCAN-D4": 1.86, "B2GP-PLYP-D3(BJ)": 2.12, "CCSD(T)": 2.12}, {"member": "e⁻ + SnMe3(NMe2) → SnMe3 + NMe2⁻ (X = Me)", "ωB97M-V": 2.24, "PBE0-D3(BJ)": 2.17, "r²SCAN-D4": 2.02, "B2GP-PLYP-D3(BJ)": 2.29, "CCSD(T)": 2.32}, {"member": "e⁻ + SnCl3(NMe2) → SnCl3 + NMe2⁻ (X = Cl)", "ωB97M-V": 2.01, "PBE0-D3(BJ)": 1.93, "r²SCAN-D4": 1.77, "B2GP-PLYP-D3(BJ)": 2.07, "CCSD(T)": 2.13}], "agreement": {"margin": 0.05, "all methods": {"on_each_member's_sign": {"agree": 3, "disagree": 0}, "on_each_pair's_order": {"agree": 2, "disagree": 0, "too_close_to_tell": 1}}, "PBE0-D3(BJ) against ωB97M-V": {"on_each_member's_sign": {"agree": 3, "disagree": 0}, "on_each_pair's_order": {"agree": 2, "disagree": 0, "too_close_to_tell": 1}, "mean_difference": -0.0667, "mean_absolute_difference_as_percent_of_the_mean_size": 3.2, "mean_absolute_difference_in_changes_between_members_as_percent_of_their_mean_size": 13.0}, "r²SCAN-D4 against ωB97M-V": {"on_each_member's_sign": {"agree": 3, "disagree": 0}, "on_each_pair's_order": {"agree": 2, "disagree": 0, "too_close_to_tell": 1}, "mean_difference": -0.217, "mean_absolute_difference_as_percent_of_the_mean_size": 10.3, "mean_absolute_difference_in_changes_between_members_as_percent_of_their_mean_size": 21.7}, "B2GP-PLYP-D3(BJ) against ωB97M-V": {"on_each_member's_sign": {"agree": 3, "disagree": 0}, "on_each_pair's_order": {"agree": 2, "disagree": 0, "too_close_to_tell": 1}, "mean_difference": 0.06, "mean_absolute_difference_as_percent_of_the_mean_size": 2.9, "mean_absolute_difference_in_changes_between_members_as_percent_of_their_mean_size": 8.7}, "CCSD(T) against ωB97M-V": {"on_each_member's_sign": {"agree": 3, "disagree": 0}, "on_each_pair's_order": {"agree": 2, "disagree": 0, "too_close_to_tell": 1}, "mean_difference": 0.09, "mean_absolute_difference_as_percent_of_the_mean_size": 4.3, "mean_absolute_difference_in_changes_between_members_as_percent_of_their_mean_size": 21.7}}}, {"quantity": "the threshold at 0 K of dissociative ionisation, in eV", "methods_and_checks": ["A threshold is the least energy that an electron has to bring for the parts at rest, with no barrier or resonance calculated, and a negative one means that the step gives out energy. Single points in PySCF, in a triple-zeta basis with diffuse functions (quadruple zeta for CCSD(T)), on ωB97X-D3(BJ) structures, with a shared spin–orbit shift and, unless the value is vertical, zero-point energy. A member may never have been made. Each ion has the lowest form that any start reached. Other isomers weren't searched for, and may lie lower. The check that follows covers only the members that are marked as within it. On 16 measured thresholds of dissociative ionisation (of halomethanes, three hydrides and three carbonyls), ωB97M-V is off by a mean of 0.25 eV (2.1%), which passes the limit of 3% that was set beforehand, as do its trends."], "members": [{"member": "e⁻ + SnH3(NMe2) → SnH3⁺ + NMe2 + 2 e⁻ (X = H)", "ωB97M-V": 10.08, "PBE0-D3(BJ)": 10.03, "r²SCAN-D4": 10.0, "B2GP-PLYP-D3(BJ)": 10.15, "CCSD(T)": 10.25}, {"member": "e⁻ + SnMe3(NMe2) → SnMe3⁺ + NMe2 + 2 e⁻ (X = Me)", "ωB97M-V": 9.01, "PBE0-D3(BJ)": 8.86, "r²SCAN-D4": 8.82, "B2GP-PLYP-D3(BJ)": 9.04, "CCSD(T)": 9.19}, {"member": "e⁻ + SnCl3(NMe2) → SnCl3⁺ + NMe2 + 2 e⁻ (X = Cl)", "ωB97M-V": 11.15, "PBE0-D3(BJ)": 11.02, "r²SCAN-D4": 10.95, "B2GP-PLYP-D3(BJ)": 11.21, "CCSD(T)": 11.29}], "agreement": {"margin": 0.05, "all methods": {"on_each_member's_sign": {"agree": 3, "disagree": 0}, "on_each_pair's_order": {"agree": 3, "disagree": 0}}, "PBE0-D3(BJ) against ωB97M-V": {"on_each_member's_sign": {"agree": 3, "disagree": 0}, "on_each_pair's_order": {"agree": 3, "disagree": 0}, "mean_difference": -0.11, "mean_absolute_difference_as_percent_of_the_mean_size": 1.1, "mean_absolute_difference_in_changes_between_members_as_percent_of_their_mean_size": 4.7}, "r²SCAN-D4 against ωB97M-V": {"on_each_member's_sign": {"agree": 3, "disagree": 0}, "on_each_pair's_order": {"agree": 3, "disagree": 0}, "mean_difference": -0.157, "mean_absolute_difference_as_percent_of_the_mean_size": 1.6, "mean_absolute_difference_in_changes_between_members_as_percent_of_their_mean_size": 5.6}, "B2GP-PLYP-D3(BJ) against ωB97M-V": {"on_each_member's_sign": {"agree": 3, "disagree": 0}, "on_each_pair's_order": {"agree": 3, "disagree": 0}, "mean_difference": 0.0533, "mean_absolute_difference_as_percent_of_the_mean_size": 0.5, "mean_absolute_difference_in_changes_between_members_as_percent_of_their_mean_size": 1.9}, "CCSD(T) against ωB97M-V": {"on_each_member's_sign": {"agree": 3, "disagree": 0}, "on_each_pair's_order": {"agree": 3, "disagree": 0}, "mean_difference": 0.163, "mean_absolute_difference_as_percent_of_the_mean_size": 1.6, "mean_absolute_difference_in_changes_between_members_as_percent_of_their_mean_size": 1.9}}}, {"quantity": "the threshold at 0 K of dissociative attachment, with the electron on what remains, in eV", "methods_and_checks": ["A threshold is the least energy that an electron has to bring for the parts at rest, with no barrier or resonance calculated, and a negative one means that the step gives out energy. Single points in PySCF, in a triple-zeta basis with diffuse functions (quadruple zeta for CCSD(T)), on ωB97X-D3(BJ) structures, with a shared spin–orbit shift and, unless the value is vertical, zero-point energy. A member may never have been made. Each ion has the lowest form that any start reached. Other isomers weren't searched for, and may lie lower. Thresholds of attachment aren't checked against measurements."], "members": [{"member": "e⁻ + SnH3(NMe2) → SnH3⁻ + NMe2 (X = H)", "ωB97M-V": 0.65, "PBE0-D3(BJ)": 0.57, "r²SCAN-D4": 0.41, "B2GP-PLYP-D3(BJ)": 0.77, "CCSD(T)": 0.74}, {"member": "e⁻ + SnMe3(NMe2) → SnMe3⁻ + NMe2 (X = Me)", "ωB97M-V": 1.15, "PBE0-D3(BJ)": 1.09, "r²SCAN-D4": 0.91, "B2GP-PLYP-D3(BJ)": 1.18, "CCSD(T)": 1.2}, {"member": "e⁻ + SnCl3(NMe2) → SnCl3⁻ + NMe2 (X = Cl)", "ωB97M-V": -1.61, "PBE0-D3(BJ)": -1.66, "r²SCAN-D4": -1.8, "B2GP-PLYP-D3(BJ)": -1.59, "CCSD(T)": -1.48}], "agreement": {"margin": 0.05, "all methods": {"on_each_member's_sign": {"agree": 3, "disagree": 0}, "on_each_pair's_order": {"agree": 3, "disagree": 0}}, "PBE0-D3(BJ) against ωB97M-V": {"on_each_member's_sign": {"agree": 3, "disagree": 0}, "on_each_pair's_order": {"agree": 3, "disagree": 0}, "mean_difference": -0.0633, "mean_absolute_difference_as_percent_of_the_mean_size": 5.6, "mean_absolute_difference_in_changes_between_members_as_percent_of_their_mean_size": 1.1}, "r²SCAN-D4 against ωB97M-V": {"on_each_member's_sign": {"agree": 3, "disagree": 0}, "on_each_pair's_order": {"agree": 3, "disagree": 0}, "mean_difference": -0.223, "mean_absolute_difference_as_percent_of_the_mean_size": 19.6, "mean_absolute_difference_in_changes_between_members_as_percent_of_their_mean_size": 1.8}, "B2GP-PLYP-D3(BJ) against ωB97M-V": {"on_each_member's_sign": {"agree": 3, "disagree": 0}, "on_each_pair's_order": {"agree": 3, "disagree": 0}, "mean_difference": 0.0567, "mean_absolute_difference_as_percent_of_the_mean_size": 5.0, "mean_absolute_difference_in_changes_between_members_as_percent_of_their_mean_size": 3.6}, "CCSD(T) against ωB97M-V": {"on_each_member's_sign": {"agree": 3, "disagree": 0}, "on_each_pair's_order": {"agree": 3, "disagree": 0}, "mean_difference": 0.09, "mean_absolute_difference_as_percent_of_the_mean_size": 7.9, "mean_absolute_difference_in_changes_between_members_as_percent_of_their_mean_size": 2.9}}}]}